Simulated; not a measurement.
{"formula": "Y3Pd7Ge2", "space_group": "I4/mmm", "property": "orbital make-up of the electronic states", "method": {"name": "r²SCAN, with Löwdin's projections of the states", "program": "our DFT code", "known_error": "In our tests on 61 crystals, our DFT code and VASP agreed within 0.05 eV on a centre and 1 point on a share nine times in ten, but another choice of orbitals often changes a share by 10 to 60% of itself, and typically moves a centre by 0.1 eV, or by 0.3 for an early metal's d and 0.7 for a metal's p."}, "notes": ["Our DFT code projects the states on free atoms' orbitals, made orthogonal by Löwdin's method, and our own script averages over energy, so counts and shares are approximate.", "A shell's centre is the mean energy of the middle 80% of its filled states, over all its element's atoms, and its marks are the means around their 10% and 90% points. Its count includes its share of the bonds, so a formally empty shell has one too.", "Energies are from the Fermi level, and states are counted down to −12 eV, or −17 for Y 4d, Ge 4s and Ge 4p. A shell may have gaps between its marks, so its centre is a mean and needn't be a level. Weight in a distant band can pull a mark far out, and the centre too.", "Densities of states are of both spins, and are converged to about 5%, except beside narrow peaks and in dips. Those at the Fermi level are averaged over about 0.1 eV, so beside a steep edge they take in its tail.", "The rest of the states lies in shells that aren't named, such as most elements' outer s, or in no orbital, as between the atoms. Most metals' empty p shells aren't projected on, so their neighbours' counts and shares take in part of that weight.", "The d shell of Y is wide enough to take in part of the neighbours' states, so its weight in the filled states and at the Fermi level can be too high."], "values": {"filled_shells": {"Y 4d": {"electrons_per_atom": 1.9, "centre_eV": -2.71, "lower_mark_eV": -5.7, "upper_mark_eV": -0.3}, "Pd 4d": {"electrons_per_atom": 9.3, "centre_eV": -3.19, "lower_mark_eV": -4.8, "upper_mark_eV": -1.8}, "Ge 4s": {"electrons_per_atom": 1.4, "centre_eV": -9.45, "lower_mark_eV": -10.3, "upper_mark_eV": -3.6}, "Ge 4p": {"electrons_per_atom": 3.0, "centre_eV": -3.58, "lower_mark_eV": -5.5, "upper_mark_eV": -0.6}}, "states_at_the_fermi_level_per_eV_per_atom": 0.51, "mean_states_per_eV_per_atom_in_ranges_from_the_fermi_level": {"−1.5 to 0 eV": 0.44, "−0.3 to 0 eV": 0.51, "0 to 0.3 eV": 0.43, "0 to 1.5 eV": 0.4}, "shares_at_the_fermi_level_percent": {"Y 4d": 33, "Pd 4d": 30, "Ge 4p": 20, "Ge 4s": 1, "the rest": 17}, "states_at_the_fermi_level_per_eV_per_atom_of_its_element": {"Y 4d": 0.67, "Pd 4d": 0.26, "Ge 4s": 0.028, "Ge 4p": 0.61}}, "structure": {"cell": {"a": 4.016, "c": 27.361}, "sites": [["Y", "2a", 0, 0, 0], ["Y", "4e", 0, 0, 0.1745], ["Pd", "2b", 0, 0, 0.5], ["Pd", "4e", 0, 0, 0.2779], ["Pd", "8g", 0, 0.5, 0.0782], ["Ge", "4e", 0, 0, 0.3692]], "relaxed_in": "r²SCAN", "starting_structure": "a calculated one from the Alexandria database"}, "ground_state": {"method": "r²SCAN", "program": "our DFT code", "energy_above_hull_meV_per_atom": 79, "magnetic_order": "none"}, "notes_on_the_results": {"notes": ["Within 1.5 eV of the Fermi level the density of states, per eV and atom and averaged over about 0.1 eV, is highest (0.79) at the lower end of that range. Within 1.5 eV of the Fermi level it is lowest (0.25) at +1.00 eV."]}, "run_times": {"this_property": ["Our DFT code, r²SCAN single point with density of states (12 atoms, 9×9×9 k-mesh, 17×17×17 k-mesh for the density of states): 1.9 min on 16 vCPUs (Intel Xeon)."]}}